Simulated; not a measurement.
{"formula": "Sr2SnSe5", "space_group": "P2_12_12", "property": "relaxed structure and ground state", "method": {"name": "revPBE", "program": "dft", "in_general": "The crystal is relaxed with density functional theory in a plane-wave PAW code, using revPBE, a GGA functional, with spin. DFT starts from a learned potential's guess (PET-MAD or PET-OMat) where that lies near the starting structure, and from the starting structure too where the guess goes far. A few collinear magnetic orders are tried wherever a moment survives, and the relaxation keeps the starting symmetry unless such an order lowers it. All this is at 0 K, for perfectly ordered crystals, without zero-point energy, spin–orbit coupling, a Hubbard U or long-range dispersion forces."}, "structure": {"cell": {"a": 12.342, "b": 17.065, "c": 8.88}, "sites": [["Sr", "4c", 0.1142, 0.1803, 0.2558], ["Sr", "4c", 0.1182, 0.1812, 0.7588], ["Sr", "4c", 0.2442, 0.4336, 0.2428], ["Sr", "4c", 0.2477, 0.4309, 0.7421], ["Sn", "4c", 0.0518, 0.6028, 0.5136], ["Sn", "4c", 0.0923, 0.6758, 0.9835], ["Se", "2a", 0, 0, 0.3511], ["Se", "2a", 0, 0, 0.843], ["Se", "2b", 0, 0.5, 0.2895], ["Se", "2b", 0, 0.5, 0.7292], ["Se", "4c", 0.0576, 0.8911, 0.5103], ["Se", "4c", 0.0623, 0.8927, 0.0105], ["Se", "4c", 0.118, 0.3263, 0.9959], ["Se", "4c", 0.1307, 0.3205, 0.4947], ["Se", "4c", 0.1259, 0.7357, 0.7177], ["Se", "4c", 0.1336, 0.7548, 0.2224], ["Se", "4c", 0.2426, 0.0751, 0.5133], ["Se", "4c", 0.2461, 0.5729, 0.9879]], "relaxed_in": "revPBE", "starting_structure": "a measured one from the Crystallography Open Database", "before_relaxation": {"space_group": "P2_12_12", "cell": {"a": 12.057, "b": 16.583, "c": 8.639}, "sites": [["Sr", "4c", 0.1148, 0.1787, 0.2545], ["Sr", "4c", 0.1172, 0.1793, 0.7584], ["Sr", "4c", 0.2457, 0.4294, 0.2415], ["Sr", "4c", 0.247, 0.4291, 0.7404], ["Sn", "4c", 0.053, 0.6034, 0.5], ["Sn", "4c", 0.0927, 0.674, 0.9855], ["Se", "2a", 0, 0, 0.3489], ["Se", "2a", 0, 0, 0.8433], ["Se", "2b", 0, 0.5, 0.273], ["Se", "2b", 0, 0.5, 0.7204], ["Se", "4c", 0.0579, 0.8914, 0.5117], ["Se", "4c", 0.061, 0.8933, 0.0115], ["Se", "4c", 0.1179, 0.3254, 0.9945], ["Se", "4c", 0.1279, 0.3186, 0.495], ["Se", "4c", 0.1309, 0.7389, 0.723], ["Se", "4c", 0.1333, 0.7482, 0.2344], ["Se", "4c", 0.2424, 0.0731, 0.5132], ["Se", "4c", 0.2454, 0.5698, 0.9876]]}}, "values": {"volume_Å3_per_atom": 29.22, "density_g_per_cm3": 4.89, "formation_energy_eV_per_atom": -1.116, "band_gap_eV": 0.99, "least_direct_gap_eV": 1.01, "magnetic_order": "none"}, "measured": ["Measured at an unlisted temperature: a = 12.057 Å, b = 16.583 Å and c = 8.639 Å (Assoud et al., Chemistry of Materials, 2004; COD 4000404). The relaxed volume is 8.3% larger. In the measured cell, the relaxed fractional coordinates put every atom within 0.16 Å of its measured place."], "notes_on_the_results": {"notes": ["Relaxed Sr₂SnSe₅: space group P2_12_12, 64 atoms in the primitive cell, 29.22 Å³ per atom, 4.89 g/cm³", "Neighbours: Sr1, Sr2 and Sr3 have 9 Se at 3.20 to 3.75 Å. Sr4 has 9 Se at 3.23 to 3.43 Å. Sn1 has 5 Se at 2.59 to 3.04 Å. Sn2 has 4 Se at 2.57 to 2.61 Å [SnSe₄, with angles of 99 to 136°]. Se1 and Se2 have 2 Se at 2.44 to 2.48 Å (106 to 109° apart) and 4 Sr at 3.43 to 3.50 Å. Se3 and Se4 have 2 Sn at 2.67 to 2.73 Å (86 to 89° apart) and 2 Sr at 3.25 to 3.28 Å. Se5 and Se6 have 1 Se at 2.44 to 2.48 Å and 4 Sr at 3.28 to 3.40 Å. Se7, Se8, Se11 and Se12 have 1 Sn at 2.59 to 2.61 Å and 4 Sr at 3.20 to 3.40 Å. Se9 has 2 Sn at 2.61 and 3.04 Å (101° apart) and 3 Sr (2 at 3.35 and 1 at 3.75 Å). Se10 has 1 Sn at 2.57 Å and 3 Sr (1 at 3.27, 1 at 3.31 and 1 at 3.36 Å). The shortest Sn–Sn distance is 3.73 Å.", "Formation energy: −1.116 eV per atom, from fcc Sr (space group Fm-3m, ferromagnetic in revPBE, unlike the real metal), grey Sn (space group Fd-3m) and trigonal Se (space group P3_121).", "Magnetism: no moments survive from a start with parallel spins.", "Band gap (revPBE): 0.99 eV, indirect, from a point near k = (0.33, 0, 0) to Γ. At their nearest, the two edges' k-points lie 0.17 Å⁻¹ apart. The least direct gap is 1.01 eV, at Γ. Here k is in the reciprocal axes of the conventional cell."]}, "run_times": {"this_calculation": ["The learned potential PET-MAD, first guess at the structure, which DFT may not use (64 atoms): 13 s on 4 vCPUs (AMD EPYC).", "revPBE single point, 2 runs (64 atoms): 56 s (8 k-points, spin-polarised) and 67 s (24 k-points) on 16 vCPUs (AMD EPYC).", "revPBE relaxation (64 atoms, 8 k-points, 8 steps): 75 s on 16 vCPUs (AMD EPYC).", "revPBE single point with band energies, 2 runs (64 atoms, 8 k-points): 52 s (bands at 11 k-points) and 5.8 min (bands at 33 k-points) on 16 vCPUs.", "Together these used 2.7 vCPU-hours."]}}